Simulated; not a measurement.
{"material": "amorphous Ti₇₉Ta₂₁ oxide", "nominal_atomic_percent": {"O": 67.79, "Ta": 6.76, "Ti": 25.44}, "how_its_cells_were_made": "The learned potential PET-MAD-S 1.6 cooled 6 melts of about 99 atoms (starting temperature 2800 to 3300 K) at 61 to 73 K/ps, with its pressure corrected to DFT's, to 45% of their starting temperature, and then to 300 K in a few ps. VASP, in r²SCAN+rVV10 without spin, then relaxed each glass's atoms and volume at 0 K. Springs kept the hot anions from pairing. So fast a quench leaves more disorder than a real glass has, and the composition may really crystallise or unmix.", "cell": "Number 5 of 6. One cell's values scatter about the glass's.", "atoms_in_the_cell": {"O": 70, "Ta": 8, "Ti": 25}, "structure": {"method": "A learned potential's quench, last relaxed in r²SCAN+rVV10 by our DFT code.", "cubic_cell_side_angstrom": 10.72, "positions_angstrom": {"O": [[2.95, 9.73, 9.56], [6.88, 2.57, 2.28], [3.02, 8.49, 6.81], [8.96, 3.8, 1.35], [7.74, 2.65, 9.62], [9.16, 1.0, 1.95], [7.61, 6.05, 6.26], [5.18, 7.64, 6.05], [4.46, 4.53, 9.5], [5.1, 4.85, 1.81], [1.83, 3.21, 4.71], [3.62, 6.67, 1.05], [2.4, 2.76, 9.22], [2.86, 7.57, 3.67], [10.39, 6.79, 7.68], [7.2, 5.08, 0.16], [5.29, 0.56, 2.03], [1.87, 4.95, 10.59], [4.39, 9.96, 3.99], [9.17, 3.25, 4.08], [4.98, 1.75, 9.43], [3.18, 3.27, 1.14], [7.08, 9.89, 2.98], [8.12, 2.69, 6.53], [2.68, 1.25, 2.98], [4.31, 10.61, 7.13], [0.1, 2.8, 6.42], [3.33, 3.59, 6.71], [7.95, 0.88, 4.81], [0.93, 4.4, 7.94], [0.7, 8.13, 5.15], [9.94, 1.08, 8.26], [7.38, 5.57, 3.16], [2.13, 10.47, 5.47], [5.75, 2.86, 7.22], [5.25, 5.27, 7.13], [0.07, 6.98, 2.53], [8.64, 8.68, 6.76], [2.4, 6.11, 6.08], [4.57, 7.38, 8.93], [0.3, 5.32, 5.05], [1.13, 9.79, 2.54], [9.96, 5.75, 10.12], [6.0, 8.41, 0.71], [9.0, 9.56, 9.32], [0.78, 3.12, 1.96], [0.65, 8.9, 0.3], [7.53, 7.43, 9.07], [1.54, 0.99, 0.32], [5.44, 7.52, 3.23], [8.65, 8.48, 0.99], [6.4, 9.98, 5.71], [7.29, 0.24, 0.23], [1.81, 1.04, 7.72], [4.23, 3.12, 3.6], [6.56, 4.17, 5.15], [4.68, 5.46, 4.49], [5.89, 9.71, 9.36], [8.32, 4.92, 8.28], [10.6, 3.09, 9.95], [9.63, 9.39, 3.57], [2.34, 5.2, 3.08], [0.06, 1.35, 3.97], [5.17, 1.66, 5.17], [3.74, 9.39, 1.21], [2.12, 6.79, 8.45], [7.28, 0.54, 7.79], [0.74, 9.29, 7.77], [7.6, 7.8, 4.52], [9.94, 10.56, 5.81]], "Ta": [[5.38, 9.21, 2.38], [8.16, 9.46, 4.98], [0.58, 2.36, 8.23], [10.26, 8.64, 1.85], [8.72, 4.25, 10.18], [4.05, 6.67, 7.27], [1.24, 6.58, 3.99], [0.69, 10.32, 4.41]], "Ti": [[0.86, 5.68, 9.27], [7.54, 8.86, 10.19], [1.14, 7.64, 6.97], [3.96, 6.32, 2.9], [6.69, 1.15, 9.41], [4.57, 9.41, 5.78], [1.61, 2.87, 0.24], [6.7, 1.27, 6.22], [9.73, 10.04, 7.79], [2.41, 3.13, 3.05], [4.39, 1.19, 3.48], [7.33, 0.84, 1.96], [4.14, 3.08, 8.48], [1.48, 4.32, 6.07], [8.5, 6.84, 7.67], [9.47, 1.99, 5.31], [3.77, 4.96, 0.41], [6.9, 4.4, 1.87], [9.81, 2.59, 2.5], [4.77, 3.67, 5.38], [6.53, 6.21, 4.61], [2.03, 10.04, 0.67], [7.12, 4.22, 6.97], [2.63, 10.19, 7.73], [4.58, 8.78, 10.11]]}}, "density": {"method": "The volume that VASP's r²SCAN+rVV10 gave after the learned potential's quench.", "known_error": "It was 4% from the measured density (root mean square) in 45 oxide glasses and dense films.", "g_per_cm3": 5.07}, "thermal_conductivity": {"method": "Calculated by the harmonic theory of Allen and Feldman, in r²SCAN+rVV10 without spin, by our plane-wave PAW DFT code. That relaxed the cell's atoms again at its volume, to 0.003 eV/Å, and found its force constants by perturbation theory, at 500 eV and Γ. They were interpolated to 4×4×4 wavevectors, with the long-ranged forces of the Born charges. A mode's diffusivity sums its couplings to the others by the heat flux, and we gave that sum's delta function a Gaussian's standard deviation of 1.2 meV, which is four spacings of the lower half of the modes. The modes have Bose–Einstein statistics, and the structure is frozen at every temperature. Anharmonicity, the long free paths of sound waves, any electrons' heat and a film's interfaces are left out.", "known_error": "It usually reads low, and it failed its check on films. For about 55 bulk oxide glasses at room temperature, it gave a median 0.8 of the measured value, and 0.65 to 1.1 for eight in ten. About a quarter of those were measured as diffusivities, which we multiplied by our own heat capacities. For 19 oxide and nitride films the median was 0.8 too, but that range was 0.5 to 1.6, and it predicted the changes between one laboratory's films no better than assuming none. In–Zn and In–Ga–Zn oxides read 0.45 to 0.75, and no oxide of Hf or Zr could be checked. Other temperatures are nearly unchecked, and the cold values can be much lower still, as Si₃N₄'s was at 100 K.", "cautions": ["Some of these results are doubtful; see the notes after them."], "at_300_k_w_per_m_k": 0.983, "along_x_y_and_z_at_300_k_w_per_m_k": [0.98, 0.926, 1.04], "by_temperature_w_per_m_k": {"100 K": 0.475, "150 K": 0.664, "200 K": 0.805, "250 K": 0.908, "300 K": 0.983, "400 K": 1.08, "500 K": 1.14, "600 K": 1.17}, "notes_on_the_results": {"cautions": ["In this cell, some interpolated modes away from Γ are imaginary, and are left out.", "In this cell, halving or doubling the Gaussian changes the value at 300 K by 17%.", "In this cell, halving or doubling the Gaussian changes the value at 100 K by 36%."]}}, "dielectric_response": {"method": "Perturbation theory in r²SCAN+rVV10 by our DFT code, on a shifted 2×2×2 mesh, with the ions' part from the harmonic modes at Γ. One soft mode can dominate that part in a cell.", "known_error": "These weren't themselves checked against measurements. In 356 oxide cells both constants were a median 2% above those of a method in VASP, whose static constant erred by about 25% against measured oxides. That one was 1.6 to 1.8 times too high for five of nine films with much La or Zr, and only 0.4 to 0.6 of the four highest measured constants, those of Nb₂O₅, SrTa₂O₆, LaLuO₃ and a bismuth borate.", "electronic_dielectric_constant": 5.19, "static_dielectric_constant": 30.8, "mean_born_charges_e": {"O": -2.61, "Ta": 6.43, "Ti": 5.25}}, "run_times": ["r²SCAN+rVV10 relaxation, perturbation theory with a field and Allen–Feldman sums in our DFT code (103 atoms): 588 s on 16 vCPUs (AMD EPYC)."]}